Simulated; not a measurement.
{"film": "amorphous In–Ga–Zn oxide (In:Ga:Zn = 10:1:1)", "defect": "none", "method": "Plane-wave PAW DFT in VASP 6.6.1, with the potentials In_d, Ga_d_GW, Zn, O and H, at 450 eV, in a periodic amorphous cell of about 72 metal atoms, made self-consistent at the one k-point (¼, ¼, ¼). Each run begins with a rough one in PBEsol, which in a charged cell gives a BRMIX warning, as it starts from neutral atoms. Every run is a single point at a structure that r²SCAN relaxed in our DFT code, in a cell that a learned potential had quenched. r²SCAN and LAK are meta-GGAs, and HSE06 is a screened hybrid. A quadrupole coupling, as NMR sees it, is C_Q = eQV_zz/h, where V_zz is the largest principal value in size of the electric field gradient at the nucleus, with the atoms at rest and no spin. η is that tensor's asymmetry, from 0 to 1, and near 1 the sign of C_Q means little. Q is 2.85783 for ²H, −25.58 for ¹⁷O, 772 for ¹¹⁵In, 107 for ⁷¹Ga and 122 for ⁶⁷Zn, in mb (Pyykkö, Mol. Phys. 116, 1328, 2018), the last good to 8%. The cores are frozen, so their polarisation is left out. Semicore r²SCAN frees the s and p shells under the metals' d shells, with their _sv_GW potentials at 520 eV. In, Ga and Zn count as bonded to O within 2.65, 2.35 and 2.5 Å, and to H within 2.45, 2.2 and 2.25, and H to O within 1.3.", "film's_making": "The film is modelled by 7 cubic, periodic and stoichiometric cells of 177 atoms, with no surface and no hydrogen of their own. A learned potential cooled each from a melt, at 30 K/ps from 1,900 to 700 K, at no pressure. Most compositions were cooled more slowly, but those like this one then tend to crystallise. 1 more of this film's cells was dropped for beginning to crystallise. r²SCAN relaxed the cells to zero pressure, though a cube keeps a shear stress of about 1 GPa, and aged them: it put a vacancy (neutral, and +2) or a proton at each O, or a hydride beside each metal atom, relaxed, undid that and relaxed again, and kept any form that was over 0.04 eV lower with no O–O or metal–metal bond. A wider search can still find lower ones. A sputtered or ALD film isn't made so, and its structure may differ.", "known_errors": "Against PySCF's r²SCAN with all electrons in 11 small molecules, the gradients at In, Ga and Zn were on average 10 to 12% too small with the usual potentials, and 2 to 4% with semicore ones, which free the next s and p shells. With either they were about 4% too small at O, and 3% too large at H. In four cells of amorphous InGaZnO₄, semicore potentials raised In's by 10%, Ga's by 9% and Zn's by 4%. No value here is corrected for that. In five defects' cells with the usual potentials, a cutoff of 600 eV or four k-points moved an element's in r²SCAN by under 1% on average. No larger cell was tried, and no second code has repeated a film.", "lab_check": "Against seven measured couplings of Zn, Ga and O in crystalline oxides and hydroxides, r²SCAN's median miss was 20%, which misses our bar of 15%, LAK's 20% and HSE06's 18%. r²SCAN's were 20 to 26% too small at three Ga, 43% at the one Zn, and up to 17% too large at three O. With semicore potentials, which we tried afterwards, its median miss was 18%. We found none at In or H, or in a film.", "series": "Quadrupole couplings: perfect cells of amorphous In–Ga–Zn oxide (In:Ga:Zn = 10:1:1)", "cell": {"name": "cell 3", "atoms": "In60 Ga6 Zn6 O105", "side_Å": 13.24, "film's_density_g/cm³": 6.57}, "¹¹⁵In": {"columns": "the atom (and its neighbours), its shortest and longest bonds in Å, C_Q in MHz in r²SCAN, LAK, HSE06 and semicore r²SCAN, and η in r²SCAN", "rows": ["0 (5 O) 2.12 2.19 166 163 176 186 0.75", "1 (5 O) 2.06 2.36 231 230 245 237 0.91", "2 (5 O) 2.09 2.30 -169 -168 -178 189 0.97", "3 (6 O) 2.15 2.26 -132 -131 -140 -138 0.86", "4 (5 O) 2.02 2.28 -354 -354 -375 -379 0.55", "5 (6 O) 2.11 2.30 159 157 167 178 0.76", "6 (4 O) 2.05 2.15 192 188 204 207 0.14", "7 (5 O) 2.04 2.18 238 235 250 253 0.57", "8 (6 O) 2.07 2.58 187 184 199 205 0.73", "9 (5 O) 2.01 2.23 161 160 170 -168 0.96", "10 (5 O) 2.07 2.29 125 123 132 128 0.82", "11 (5 O) 2.03 2.19 269 267 283 293 0.49", "12 (6 O) 2.09 2.26 148 147 157 164 0.36", "13 (5 O) 2.10 2.26 -97 -97 -100 -103 0.51", "14 (4 O) 1.98 2.09 -276 -274 -294 -297 0.67", "15 (5 O) 2.02 2.37 -335 -332 -355 -361 0.15", "16 (6 O) 2.14 2.36 -155 -153 -164 -180 0.60", "17 (6 O) 2.10 2.43 254 253 268 274 0.41", "18 (6 O) 2.09 2.27 232 229 242 243 0.27", "19 (6 O) 2.04 2.52 -339 -338 -357 -350 0.51", "20 (6 O) 2.12 2.21 72 72 73 73 0.74", "21 (5 O) 2.05 2.17 285 281 298 316 0.42", "22 (6 O) 2.07 2.43 -199 -198 -210 -207 0.84", "23 (6 O) 2.11 2.28 70 69 72 -73 0.84", "24 (7 O) 2.17 2.44 -119 -119 -125 -135 0.17", "25 (7 O) 2.07 2.50 -235 -235 -245 -243 0.80", "26 (4 O) 2.03 2.10 -113 -110 -119 116 0.87", "27 (6 O) 2.08 2.34 300 299 312 323 0.47", "28 (5 O) 2.07 2.36 -131 -130 -137 -136 0.73", "29 (6 O) 2.12 2.41 -227 -224 -240 -246 0.59", "30 (6 O) 2.08 2.52 -233 -232 -247 -260 0.55", "31 (6 O) 2.12 2.30 -141 -141 -149 -150 0.42", "32 (5 O) 2.08 2.43 -232 -229 -247 -256 0.50", "33 (5 O) 2.08 2.20 291 288 306 315 0.17", "34 (5 O) 2.08 2.16 189 185 200 209 0.48", "35 (6 O) 2.12 2.33 158 156 165 177 0.58", "36 (6 O) 2.11 2.62 -120 -118 -127 -123 0.97", "37 (6 O) 2.11 2.30 112 111 118 141 0.04", "38 (6 O) 2.13 2.22 142 140 150 158 0.41", "39 (6 O) 2.10 2.41 234 233 246 254 0.68", "40 (6 O) 2.05 2.28 -245 -245 -260 -268 0.16", "41 (6 O) 2.03 2.64 -273 -272 -288 -288 0.72", "42 (5 O) 2.05 2.37 -132 -132 -141 -142 0.75", "43 (6 O) 2.13 2.41 75 76 80 -84 0.97", "44 (7 O) 2.09 2.58 -207 -207 -217 -236 0.49", "45 (6 O) 2.09 2.30 187 184 198 204 0.86", "46 (6 O) 2.13 2.28 83 82 88 97 0.41", "47 (4 O) 2.01 2.15 294 290 -309 332 0.98", "48 (6 O) 2.13 2.30 163 161 172 191 0.54", "49 (5 O) 2.07 2.27 -282 -280 -297 297 0.96", "50 (6 O) 2.15 2.32 79 77 85 89 0.83", "51 (5 O) 2.01 2.30 -339 -338 -356 -344 0.60", "52 (5 O) 2.08 2.22 126 124 135 127 0.61", "53 (5 O) 2.05 2.29 -269 -266 -285 301 0.93", "54 (6 O) 2.07 2.63 -258 -258 -273 284 0.97", "55 (5 O) 2.10 2.19 88 87 92 104 0.49", "56 (6 O) 2.11 2.23 147 146 154 164 0.55", "57 (6 O) 2.08 2.46 -289 -288 -306 -304 0.64", "58 (5 O) 2.06 2.24 -253 -253 -268 -266 0.76", "59 (6 O) 2.06 2.29 227 226 237 252 0.65"], "mean_size_of_C_Q_MHz": {"all": {"r²SCAN": 197, "LAK": 196, "HSE06": 208, "semicore r²SCAN": 214}, "the 4 with 4 O": {"r²SCAN": 219, "LAK": 215, "HSE06": 232, "semicore r²SCAN": 238}, "the 22 with 5 O": {"r²SCAN": 217, "LAK": 215, "HSE06": 228, "semicore r²SCAN": 232}, "the 31 with 6 O": {"r²SCAN": 182, "LAK": 181, "HSE06": 192, "semicore r²SCAN": 198}, "the 3 with 7 O": {"r²SCAN": 187, "LAK": 187, "HSE06": 196, "semicore r²SCAN": 205}}}, "⁷¹Ga": {"columns": "the atom (and its neighbours), its shortest and longest bonds in Å, C_Q in MHz in r²SCAN, LAK, HSE06 and semicore r²SCAN, and η in r²SCAN", "rows": ["60 (5 O) 1.87 2.06 9.0 8.9 9.2 9.7 0.60", "61 (5 O) 1.90 1.97 14.8 14.8 15.2 16.0 0.64", "62 (6 O) 1.97 2.05 -11.2 -11.2 -11.6 -12.2 0.83", "63 (6 O) 1.92 2.27 18.8 19.0 19.2 20.2 0.29", "64 (4 O) 1.83 1.89 8.4 8.5 8.9 -9.2 0.99", "65 (5 O) 1.89 2.04 -9.1 -9.1 -9.4 -10.3 0.31"], "mean_size_of_C_Q_MHz": {"all": {"r²SCAN": 11.9, "LAK": 11.9, "HSE06": 12.3, "semicore r²SCAN": 12.9}, "the 3 with 5 O": {"r²SCAN": 11.0, "LAK": 11.0, "HSE06": 11.3, "semicore r²SCAN": 12.0}}}, "⁶⁷Zn": {"columns": "the atom (and its neighbours), its shortest and longest bonds in Å, C_Q in MHz in r²SCAN, LAK, HSE06 and semicore r²SCAN, and η in r²SCAN", "rows": ["66 (5 O) 2.02 2.25 13.1 13.4 13.2 13.3 0.27", "67 (4 O) 1.89 1.98 -15.8 -16.1 -16.5 -15.3 0.87", "68 (5 O) 1.94 2.30 17.3 17.8 17.9 17.2 0.60", "69 (4 O) 1.91 2.06 -18.8 -19.1 -19.6 -18.6 0.94", "70 (5 O) 2.00 2.34 -8.2 -8.4 -8.5 -8.3 0.62", "71 (4 O) 1.89 2.06 21.8 22.4 22.4 21.9 0.64"], "mean_size_of_C_Q_MHz": {"all": {"r²SCAN": 15.8, "LAK": 16.2, "HSE06": 16.3, "semicore r²SCAN": 15.8}, "the 3 with 4 O": {"r²SCAN": 18.8, "LAK": 19.2, "HSE06": 19.5, "semicore r²SCAN": 18.6}, "the 3 with 5 O": {"r²SCAN": 12.9, "LAK": 13.2, "HSE06": 13.2, "semicore r²SCAN": 12.9}}}, "¹⁷O": {"columns": "the atom (and its neighbours), its shortest and longest bonds in Å, C_Q in MHz in r²SCAN, LAK, HSE06 and semicore r²SCAN, and η in r²SCAN", "rows": ["72 (In3Ga) 1.99 2.24 1.79 1.75 1.81 1.79 0.81", "73 (In3Zn) 1.96 2.28 3.70 3.50 3.84 3.70 0.38", "74 (In3) 2.03 2.12 -2.84 -2.71 -2.95 -2.83 0.67", "75 (In2Ga) 1.87 2.19 3.07 2.81 3.25 3.07 0.57", "76 (In3) 2.05 2.21 5.73 5.29 6.03 5.73 0.86", "77 (In2Ga) 1.89 2.12 4.42 4.17 4.58 4.41 0.24", "78 (In3) 2.05 2.07 5.68 5.18 5.99 5.66 0.41", "79 (In3Zn) 1.98 2.32 -2.80 -2.63 -2.98 -2.79 0.51", "80 (In2Ga2) 1.97 2.27 1.77 1.70 1.82 1.78 0.41", "81 (In4) 2.19 2.30 2.61 2.57 2.69 2.60 0.56", "82 (In3Zn) 2.11 2.26 -2.72 -2.52 -2.89 2.71 1.00", "83 (In3Zn) 2.03 2.17 2.93 2.69 3.12 2.92 0.22", "84 (In4) 2.14 2.22 -1.61 -1.50 -1.74 -1.60 0.91", "85 (In4) 2.15 2.42 2.99 2.73 3.19 2.99 0.46", "86 (In2Ga) 1.83 2.30 4.52 4.17 4.77 4.52 0.44", "87 (In4) 2.11 2.44 2.22 2.06 2.35 2.21 0.25", "88 (In3Ga) 1.86 2.37 -3.01 -2.94 -3.06 -3.00 0.76", "89 (In3) 2.09 2.21 -4.20 -3.96 -4.36 -4.17 0.86", "90 (In4) 2.10 2.36 -2.24 -2.07 -2.39 -2.23 0.69", "91 (In4) 2.09 2.25 -2.85 -2.68 -2.98 -2.81 0.37", "92 (In3Ga) 2.05 2.19 -1.19 -1.16 -1.20 -1.18 0.84", "93 (In3Ga) 1.99 2.46 1.21 1.10 1.28 1.21 0.79", "94 (In3Ga) 1.97 2.26 1.58 1.53 1.61 1.59 0.89", "95 (In4) 2.10 2.26 2.11 2.00 2.19 2.11 0.46", "96 (In3Ga) 1.89 2.33 3.86 3.71 3.94 3.83 0.27", "97 (In4) 2.10 2.26 -1.82 -1.61 -1.96 -1.81 0.72", "98 (In3Zn) 2.07 2.34 -1.49 -1.41 -1.58 -1.49 0.95", "99 (In4) 2.07 2.33 -2.61 -2.45 -2.74 -2.58 0.81", "100 (In4) 2.02 2.63 3.34 3.21 3.46 3.32 0.69", "101 (In3) 2.07 2.13 3.73 3.37 4.02 3.71 0.83", "102 (In2GaZn) 1.90 2.27 -3.05 -2.92 -3.15 -3.05 0.43", "103 (In2Ga2) 1.93 2.22 1.43 1.36 -1.54 1.43 0.99", "104 (In3Ga) 2.04 2.30 0.57 0.54 0.57 0.57 0.59", "105 (In4) 2.08 2.37 2.70 2.49 2.88 2.66 0.90", "106 (In4) 2.11 2.30 1.23 1.20 1.23 1.22 0.84", "107 (In3Ga) 1.93 2.50 3.53 3.39 3.62 3.52 0.44", "108 (In3) 2.07 2.17 6.41 5.95 6.73 6.39 0.28", "109 (In4) 2.15 2.24 2.50 2.36 2.61 2.47 0.61", "110 (In2Zn2) 1.89 2.23 -1.14 -1.05 -1.20 -1.13 0.81", "111 (In3Zn) 2.12 2.28 -1.95 -1.76 -2.13 -1.95 0.49", "112 (In3Zn) 1.97 2.43 3.10 2.94 3.25 3.08 0.70", "113 (In2Ga) 1.92 2.23 5.10 4.84 5.29 5.10 0.54", "114 (In3) 2.06 2.18 4.52 4.17 4.77 4.50 0.93", "115 (In3) 2.01 2.17 5.40 5.10 5.62 5.37 0.62", "116 (In3Ga) 1.98 2.58 3.20 2.94 3.39 3.20 0.96", "117 (In2Zn2) 2.02 2.20 2.46 2.30 2.49 2.44 0.93", "118 (In3) 2.08 2.17 3.15 2.91 3.37 3.14 0.34", "119 (In4) 2.07 2.33 -3.11 -2.96 -3.22 -3.07 0.30", "120 (In4) 2.10 2.30 2.56 2.41 2.69 2.55 0.42", "121 (In3Ga) 1.90 2.27 -2.73 -2.56 -2.84 -2.73 0.77", "122 (In3Ga) 1.99 2.58 2.51 2.42 2.57 2.50 0.51", "123 (In4) 2.11 2.23 -1.80 -1.65 -1.90 -1.79 0.89", "124 (In2Ga) 1.85 2.23 3.66 3.40 3.87 3.66 0.70", "125 (In3) 2.06 2.15 4.44 4.07 4.76 4.44 0.77", "126 (In3Zn) 2.00 2.41 -1.38 -1.26 -1.42 -1.37 0.94", "127 (In3Zn) 1.95 2.43 3.15 2.92 3.28 3.13 0.77", "128 (In3) 2.02 2.18 5.46 5.00 5.78 5.46 0.42", "129 (In4) 2.15 2.30 1.28 -1.17 1.41 1.27 0.79", "130 (In3Ga) 1.97 2.20 -1.49 -1.40 1.60 -1.49 0.91", "131 (In2GaZn) 1.91 2.30 3.83 3.67 3.97 3.82 0.77", "132 (In3Zn) 2.07 2.30 4.00 3.80 4.15 3.99 0.55", "133 (In4) 2.10 2.19 -1.92 -1.80 -2.03 -1.91 0.41", "134 (In3Ga) 2.01 2.20 -1.94 -1.77 -2.11 -1.92 0.89", "135 (In4) 2.16 2.29 -2.39 -2.26 -2.54 -2.39 0.75", "136 (In4) 2.14 2.28 1.32 1.38 1.30 1.31 0.42", "137 (In3Ga) 2.06 2.27 -2.63 -2.44 -2.83 -2.63 0.83", "138 (In4) 2.07 2.41 3.73 3.54 3.88 3.70 0.46", "139 (In4) 2.11 2.30 2.23 2.11 2.32 2.21 0.85", "140 (In3) 2.08 2.19 5.84 5.45 6.10 5.83 0.47", "141 (In3Zn) 2.10 2.25 2.71 2.54 2.87 2.69 0.88", "142 (In4) 2.05 2.62 3.87 3.62 4.11 3.87 0.47", "143 (In3) 2.06 2.09 4.76 4.40 5.02 4.73 0.67", "144 (In4) 2.10 2.52 2.69 2.57 2.76 2.69 0.35", "145 (In4) 2.12 2.56 -3.47 -3.25 -3.67 -3.45 0.98", "146 (In3) 2.10 2.11 -4.75 -4.47 -4.99 -4.72 0.84", "147 (In3) 2.03 2.14 3.70 3.30 3.97 3.69 0.88", "148 (In3) 2.09 2.14 4.84 4.52 5.09 4.82 0.42", "149 (In2Zn) 1.93 2.15 3.42 3.19 3.61 3.41 0.58", "150 (In3Zn) 2.08 2.52 -2.58 -2.38 -2.75 -2.58 0.32", "151 (In3Ga) 1.89 2.31 -2.19 -2.12 2.22 -2.18 0.96", "152 (In3) 2.03 2.19 3.44 3.16 3.64 3.44 0.70", "153 (In3Zn) 2.04 2.41 -1.36 -1.39 -1.31 -1.35 0.74", "154 (In3Ga) 1.95 2.64 3.60 3.47 3.70 3.59 0.14", "155 (In4) 2.10 2.35 -2.42 -2.32 -2.48 -2.41 0.87", "156 (In3Zn) 1.91 2.22 1.79 1.68 1.90 1.78 0.36", "157 (In3Zn) 2.08 2.34 2.85 2.59 3.05 2.84 0.61", "158 (In3) 2.03 2.18 4.11 3.78 4.38 4.10 0.52", "159 (In3) 2.04 2.16 4.52 4.09 4.85 4.51 0.45", "160 (In3Zn) 2.06 2.36 -2.39 -2.25 -2.57 -2.36 0.65", "161 (In3Zn) 1.98 2.22 -1.22 1.09 -1.34 -1.23 0.96", "162 (In4) 2.10 2.43 -2.64 -2.47 -2.76 -2.62 0.95", "163 (In4) 2.14 2.34 1.81 1.66 1.91 1.80 0.28", "164 (In2Zn) 1.94 2.07 3.61 -3.33 3.89 3.60 0.99", "165 (In4) 2.15 2.32 -2.77 -2.65 -2.88 -2.74 0.27", "166 (In4) 2.09 2.30 -2.81 -2.61 -2.99 -2.79 0.49", "167 (In4) 2.22 2.29 -2.77 -2.60 -2.88 -2.75 0.65", "168 (InGa2) 1.90 2.08 4.02 3.70 4.26 4.02 0.43", "169 (In4) 2.19 2.36 -1.49 -1.31 -1.64 -1.48 0.80", "170 (In3Ga) 1.95 2.22 -3.06 -3.01 -3.08 -3.06 0.59", "171 (In4) 2.16 2.27 -2.14 -2.05 -2.23 -2.14 0.75", "172 (In3Zn) 1.89 2.27 1.16 1.16 1.17 1.15 0.64", "173 (In3) 2.04 2.23 -3.31 -3.05 -3.53 -3.29 0.80", "174 (In4) 2.08 2.48 -3.09 -2.93 -3.25 -3.06 0.65", "175 (In3Ga) 2.00 2.30 0.89 0.76 -1.03 0.89 0.97", "176 (In2Zn) 1.92 2.11 5.61 5.23 5.87 5.60 0.16"], "mean_size_of_C_Q_MHz": {"all": {"r²SCAN": 2.95, "LAK": 2.76, "HSE06": 3.09, "semicore r²SCAN": 2.94}, "the 29 with 3 metals": {"r²SCAN": 4.42, "LAK": 4.1, "HSE06": 4.67, "semicore r²SCAN": 4.41}, "the 76 with 4 metals": {"r²SCAN": 2.38, "LAK": 2.25, "HSE06": 2.49, "semicore r²SCAN": 2.37}}}, "run_times": ["r²SCAN ground state, with core levels and field gradients, in VASP (177 atoms): 698 s on 16 vCPUs (AMD EPYC).", "LAK ground state, with core levels and field gradients, in VASP (177 atoms): 1,110 s on 16 vCPUs (AMD EPYC).", "HSE06 ground state, with core levels and field gradients, in VASP (177 atoms): 3,507 s on 16 vCPUs (AMD EPYC).", "semicore r²SCAN ground state, with core levels and field gradients, in VASP (177 atoms): 2,455 s on 16 vCPUs (Intel Xeon)."]}